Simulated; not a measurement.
{"defect": "a vacancy of O", "passivant": "NH", "place": "5.5 Å into the amorphous SiO₂ from interface 1, amorphous HfO₂ under amorphous SiO₂", "stack": "amorphous HfO₂ on amorphous SiO₂", "series": ["the passivants of one O vacancy (at O168, a vacancy of O) in a stack of amorphous HfO₂ on amorphous SiO₂, by the passivant", "NH at the O vacancy of amorphous SiO₂ in a stack of amorphous HfO₂ on amorphous SiO₂, by its depth at interface 1, amorphous HfO₂ under amorphous SiO₂"], "model": "The clean cell has 225 atoms and is 11.0 × 11.0 Å in the plane. It repeats 12 Å of amorphous HfO₂ and 12 Å of amorphous SiO₂, with no vacuum. The periodic stack has 12 Å of amorphous HfO₂ and 12 Å of amorphous SiO₂, with two abrupt interfaces and no hydrogen. Both glasses were melted and quenched together, with walls to keep their cations from mixing, on the learned potential NEP89, and then annealed on the learned potential PET-MAD, while a restraint kept the layers from polarising along the normal. This one was chosen from 12 that r²SCAN relaxed, by their energies, gaps, built-in fields and odd coordinations. r²SCAN aged it by keeping whichever of 441 local disturbances lowered it, and relaxed its atoms and its period at a fixed area. It is one model of many possible local structures.", "method": "Plane-wave PAW DFT in our DFT code, with waves that fade out about a cutoff of 510 eV and end at 561, the one k-point (¼, ¼, ¼) and 0.01 eV of Gaussian smearing. The meta-GGA r²SCAN and the screened hybrid HSE06 each relaxed all the atoms, at a fixed lattice. The learned potential PET-MAD, which knows no charge, relaxed 48 starts of the bare defect and 80 with the passivant, and proposed their forms. Rough neutral single points, and then the relaxed states' orbitals, suggested which charges could be stable with the Fermi level between about -0.8 and 6.7 eV on HSE06's scale below. No charge past ±4 was tried, nor past ±2 in a cell that differs from the clean one only by an O atom or an added H. This case is an exception, as its search went on to +6. r²SCAN relaxed the likeliest forms, and any that were built by rule, with the charge +2, +1 or 0 when bare and +6, +4, +3, +2, +1 or 0 with the passivant. In each charge that the bare defect or the passivated one held, it also relaxed any new form among the lowest two that another learned potential found from those forms and 32 or more distortions. For the bare and the passivated defect that search had two rounds, whose starts and forms are counted together, repeats included. The second had more and other distortions, and handed up to twice as many forms to r²SCAN. There were also starts with the guest bonded to nearby O atoms, as nitrite, sulfite or selenite, and with any H of its own as a proton beside it. HSE06 relaxed the lowest of them, and further starts. Each charge's lowest state was then solved again with a free spin and a search for lower electronic states. A charge counts only if it stays at the defect, and its periodic images are removed by this study's own solution of Komsa and Pasquarello's model for layered dielectrics. The single points are only of the charges that HSE06 holds. So small a cell can't show a shallow level. A layer's band edges are calculated apart, in the same functional on a k-mesh, and lined up by the potential at its inner atoms. They are the bulk material's, and lack a thin layer's confinement, though a monolayer's are those of the lone sheet. A crystal's have r²SCAN's shift from spin–orbit coupling, which nothing else has, and a glass's lie in the tails of its bands. No energy has vibrations or temperature.", "known_errors": "Against 10 measured activation energies of H₂'s reaction with dangling bonds and of the H's loss, with zero-point terms, HSE06 was 0.35 eV off on average (16% of their size). That missed our marks, but beat predicting no change between like cases. The others' mean misses were: HISS 0.36 eV (17%), r²SCAN 0.39 eV (18%). At the Si and Ge of a channel, its barriers counted from H₂ in the gas were on average 0.33 eV too low (21%), and its energies to free an H atom 0.48 eV too high (18%). Some of the measured barriers count from H₂ dissolved in the oxide, which could move that first error by 0.1 eV (6%) either way. Those are all in Si, SiGe, SiC or SiO₂, and no other material's, passivant's or step's energy was checked. r²SCAN's anharmonic X–H stretches were on average 2.6% from 12 measured ones, some of them on free surfaces. That failed our check, as it did no better between like cases than predicting no change. Against 10 measured levels of dangling bonds at Si and SiC under SiO₂, HSE06 was 0.58 eV off on average (28% of the gap). That failed our check, as it did no better between like cases than predicting no change. On Si its +1/0 levels were on average 0.31 eV too low (28%), and its 0/−1 levels 0.13 eV too high (12%). On SiC those of a C adatom over a second-layer C, which may not be the measured centre, were 2.01 eV too high (62%). Against 46 measured levels of main-group defects in bulk crystals, placed in the middle of such stacks' channels, HSE06 gave a value for 43, and was 0.13 eV off on average (7% of the gap). That missed our marks, but beat predicting no change between like cases. Against 24 measured levels of transition metals placed likewise, HSE06 was 0.18 eV off on average (13% of the gap). That passed our check. Against 9 measured levels in insulators, which are less surely assigned, HSE06 gave a value for 7, and was 0.54 eV off on average (8% of the insulator's calculated gap), mostly too low. That missed our marks, but beat predicting no change between like cases. Against 36 measured valence offsets at insulators, HSE06 was 0.73 eV off on average (36% of their size), mostly too low. That missed our marks, but beat predicting no change between like cases. HSE06's isotropic hyperfine couplings were a median of 22% from 9 measured ones. That missed our marks, but beat predicting no change between like cases. This stack's HSE06 barrier for holes from amorphous HfO₂ into amorphous SiO₂, as a mean over its interfaces, is 0.37 eV (36%) under the median of 2 laboratories' measurements. A 4×4 k-mesh moved r²SCAN's formation energies of seven defects by up to 0.03 eV (about 1%) in a stack on Si that is 12 Å wide, and a Si vacancy's by 0.18 eV (about 5%) in one of 11 Å. The search for forms had one round unless the method says two, and it can miss a lower one, above all in a glass. After one round, a harder search put some charge over 0.1 eV lower in r²SCAN in 18 of 70 random defects, by 0.55 eV on average (19% of those formation energies) and up to 1.3. After two, a third round did so in 8 of 50 others, by 0.47 eV on average (23% of those formation energies) and up to 1.0. A state with fewer than two unpaired electrons had our DFT code's light search for lower electronic states, and its standard one lowered none of 180 such states. In 139 defects, VASP's r²SCAN levels on the same structures differed by 0.02 eV on average (0.8% of the first layer's HSE06 gap). In 73 cases drawn at random, a wider search from another seed found a passivated form over 0.1 eV lower in r²SCAN for 21, by up to 3.44 eV (74% of its binding energy). In 69 cases, VASP's r²SCAN binding energy on the same structures differed by 0.03 eV on average (0.5%).", "notes": ["Bare: The defect may have further levels in its own layer's wider gap, since a charge whose orbital lies in the bands of amorphous HfO₂ can't be kept on it here.", "With the passivant: The defect may have further levels in its own layer's wider gap, since a charge whose orbital lies in the bands of amorphous HfO₂ can't be kept on it here."], "conventions": "Edges, levels and orbitals count from each functional's own valence edge of amorphous HfO₂, where that layer comes nearest to the bare defect. A built-in field makes that edge vary with depth, which moves any energy that changes the charge. A binding energy is what it takes to remove the passivant, and a reaction energy is negative where passivation gives energy off. An energy at an edge or at mid-gap has the Fermi level there in amorphous HfO₂, and each defect in its lowest held charge. Atoms keep their numbers in the clean stack, added ones follow those, and z runs across the layers. Each near atom is at its periodic image nearest the defect, so a bond may cross the cell's edge. An IAO charge is an atom's charge in our DFT code's intrinsic atomic orbitals.", "band_edges_eV": {"HSE06": {"amorphous HfO₂": {"valence": 0.0, "conduction": 5.55}, "amorphous SiO₂": {"valence": -0.76, "conduction": 6.71}}, "HISS": {"amorphous HfO₂": {"valence": 0.0, "conduction": 6.36}, "amorphous SiO₂": {"valence": -0.87, "conduction": 7.67}}, "TASK": {"amorphous HfO₂": {"valence": 0.0, "conduction": 5.32}, "amorphous SiO₂": {"valence": -0.78, "conduction": 7.72}}, "r²SCAN": {"amorphous HfO₂": {"valence": 0.0, "conduction": 4.44}, "amorphous SiO₂": {"valence": -0.68, "conduction": 5.69}}}, "binding_energy_eV": {"against a free NH radical": {"with both in charge +1": {"HSE06": 4.64, "HISS": 4.71, "r²SCAN": 4.8}, "with both in charge 0": {"HSE06": 4.66, "HISS": 4.74, "r²SCAN": 4.78}, "at the valence edge": {"r²SCAN": 3.66}, "at mid-gap": {"HSE06": 4.66, "HISS": 4.74, "r²SCAN": 4.78}, "at the conduction edge": {"HSE06": 4.66, "HISS": 4.74, "r²SCAN": 4.78}}}, "reaction_energy_at_mid-gap_eV": {"exchanging atoms with N₂ molecules and H₂ molecules": {"HSE06": -1.19, "HISS": -1.44, "r²SCAN": -1.33}, "from NH₃, giving off H₂": {"HSE06": -0.08, "HISS": -0.21, "r²SCAN": -0.34}}, "effect on the gap of amorphous HfO₂": {"bare, it has a deep level in the gap; with the passivant, it has a deep level in the gap": ["HSE06", "HISS", "r²SCAN"], "bare, it has a deep level in the gap; with the passivant, it is neutral across the gap": ["TASK"]}, "lowest_held_charges_as_the_Fermi_level_rises_through_that_gap": {"bare": {"HSE06": ["+2", "0"], "HISS": ["+2", "0"], "TASK": ["+2", "0"], "r²SCAN": ["+2", "0"]}, "passivated": {"HISS": ["+2", "+1", "0"], "TASK": ["0"], "r²SCAN": ["+1", "0"]}}, "charge_transition_levels_eV": {"bare": {"+2/+1, which are never the lowest together in HSE06": {"HSE06": 2.02, "HISS": 2.55, "TASK": 1.74, "r²SCAN": 1.14}, "+2/0": {"HSE06": 1.39, "HISS": 1.93, "TASK": 0.97, "r²SCAN": 0.62}, "+1/0, which are never the lowest together in HSE06": {"HSE06": 0.77, "HISS": 1.31, "TASK": 0.2, "r²SCAN": 0.11}}, "passivated": {"+2/+1": {"HSE06": 0.23, "HISS": 0.63, "TASK": -0.99}, "+1/0": {"HSE06": 0.75, "HISS": 1.27, "TASK": -0.17, "r²SCAN": 0.13}}}, "agreement_of_the_functionals": {"spread_of_the_binding_energy_at_mid-gap": "0.12 eV, or 3% of HSE06's binding energy", "all_give_the_reaction_with_the_elements_one_sign": true}, "bare_at_mid-gap_in_HSE06": [{"charge": "0", "net_spin_moment_mu_B": 0, "atoms": [{"atom": "Si121", "bonds_angstrom": {"O182": 1.616, "O165": 1.621, "O93": 1.632, "Si139": 2.329}, "bond_angles_degrees": [103.7, 105.5, 105.7, 109.8, 112.2, 119.2], "iao_charge": 1.37, "iao_charge_in_the_clean_stack": 1.83}, {"atom": "Si139", "bonds_angstrom": {"O217": 1.618, "O156": 1.62, "O51": 1.637, "Si121": 2.329}, "bond_angles_degrees": [96.1, 105.4, 106.1, 111.3, 117.1, 120.1], "iao_charge": 1.4, "iao_charge_in_the_clean_stack": 1.85}], "distances_across_the_defect_angstrom": {"Si121–Si139": 2.33}, "new_bonds_angstrom": {"Si121–Si139": 2.33}, "largest_move_of_a_host_atom_angstrom": {"within 5 Å": 0.39, "beyond": 0.2}, "localised_orbitals": [{"eV": 0.1, "spin": "both", "filling": 1.0, "share_on_the_near_atoms": 0.92, "largest_shares": {"Si121": 0.23, "Si139": 0.22, "O217": 0.12, "O182": 0.1}}], "included_correction_for_periodic_images_eV": 0.0}], "passivated_in_HSE06": [{"charge": "+2", "net_spin_moment_mu_B": 0, "atoms": [{"atom": "N226", "bonds_angstrom": {"H227": 1.034, "O111": 1.439, "Si139": 1.853, "Si121": 1.889}, "bond_angles_degrees": [96.4, 102.6, 108.3, 111.7, 114.6, 119.6], "iao_charge": -0.47}, {"atom": "H227", "bonds_angstrom": {"N226": 1.034}, "iao_charge": 0.34}], "new_bonds_angstrom": {"O44–Si136": 2.01, "O111–N226": 1.44, "Si121–N226": 1.89, "Si139–N226": 1.85, "N226–H227": 1.03}, "largest_move_of_a_host_atom_angstrom": {"within 5 Å": 0.78, "beyond": 0.49}, "localised_orbitals": [{"eV": 4.34, "spin": "both", "filling": 0.0, "share_on_the_near_atoms": 0.87, "largest_shares": {"N226": 0.33, "O111": 0.27, "Si124": 0.05, "H227": 0.05}}], "included_correction_for_periodic_images_eV": 0.63}, {"charge": "+1", "net_spin_moment_mu_B": 1, "atoms": [{"atom": "N226", "bonds_angstrom": {"H227": 1.016, "Si139": 1.747, "Si121": 1.754}, "bond_angles_degrees": [106.6, 114.7, 135.5], "iao_charge": -0.65}, {"atom": "H227", "bonds_angstrom": {"N226": 1.016}, "iao_charge": 0.34}], "new_bonds_angstrom": {"Si121–N226": 1.75, "Si139–N226": 1.75, "N226–H227": 1.02}, "largest_move_of_a_host_atom_angstrom": {"within 5 Å": 0.45, "beyond": 0.45}, "hirshfeld_spins": {"N226": 0.66, "O111": 0.1}, "hyperfine_couplings_MHz": [{"atom": "N226", "isotope": "N-14", "isotropic": 35.6, "principal_values": [-5.2, -4.9, 116.8]}, {"atom": "O111", "isotope": "O-17", "isotropic": -66.7, "principal_values": [-103.6, -48.3, -48.1]}, {"atom": "H227", "isotope": "H-1", "isotropic": -52.7, "principal_values": [-99.5, -62.8, 4.2]}, {"atom": "Si139", "isotope": "Si-29", "isotropic": 29.1, "principal_values": [28.3, 29.1, 29.8]}], "localised_orbitals": [{"eV": 1.58, "spin": "down", "filling": 0.0, "share_on_the_near_atoms": 0.97, "largest_shares": {"N226": 0.62, "O111": 0.1}}], "included_correction_for_periodic_images_eV": 0.16}, {"charge": "0", "net_spin_moment_mu_B": 0, "atoms": [{"atom": "N226", "bonds_angstrom": {"H227": 1.01, "Si139": 1.655, "Si121": 1.664}, "bond_angles_degrees": [109.7, 114.9, 135.0], "iao_charge": -1.11}, {"atom": "H227", "bonds_angstrom": {"N226": 1.01}, "iao_charge": 0.32}], "new_bonds_angstrom": {"Si121–N226": 1.66, "Si139–N226": 1.66, "N226–H227": 1.01}, "largest_move_of_a_host_atom_angstrom": {"within 5 Å": 0.61, "beyond": 0.5}, "localised_orbitals": [{"eV": 0.31, "spin": "both", "filling": 1.0, "share_on_the_near_atoms": 0.95, "largest_shares": {"N226": 0.59}}], "included_correction_for_periodic_images_eV": 0.0, "near_atoms_angstrom": {"H227": [0.13, -0.46, -0.16], "N226": [-0.13, 0.46, 0.16], "Si121": [1.16, 1.15, 0.97], "Si139": [-1.71, 0.88, -0.1], "O111": [0.56, -2.06, 0.41], "O93": [2.02, -0.15, 1.45], "O51": [-2.0, 0.6, -1.65], "Si123": [1.5, -1.66, 1.68], "O156": [-2.67, 0.0, 0.85], "O196": [2.07, 0.33, -1.91], "O182": [1.97, 2.12, -0.01], "O217": [-1.75, 2.46, 0.18], "Si124": [-0.77, -2.97, 0.17], "O165": [0.83, 2.02, 2.28], "O95": [0.31, -1.71, -2.64], "Si134": [1.11, -0.37, -3.0], "Si147": [-2.43, -1.16, 1.95], "O185": [-1.5, -2.71, -1.26], "O166": [-1.81, -2.54, 1.32]}}], "hydrogen's_vibrations_in_r²SCAN": {"charge": "0", "stretches_with_only_that_bond's_atoms_moving_per_cm": [{"bond": "N226–H227", "length_angstrom": 1.011, "with_H": {"harmonic": 3486, "anharmonic_fundamental": 3306}, "with_D": {"harmonic": 2547, "anharmonic_fundamental": 2451}}]}, "higher_forms_with_the_passivant": {"charge +1": {"r²SCAN": [{"eV_higher": 0.96, "net_spin_moment_mu_B": 1, "new_bonds_angstrom": {"O51–H227": 1.04, "Si121–N226": 1.68, "Si139–N226": 1.65}}]}}, "charges_tried_and_not_held_with_the_passivant": {"HSE06": {"+6": "the charge or a change of bonds went elsewhere in the stack"}, "r²SCAN": {"+6": "a hole lay in the stack's own filled states, wholly or in part", "+4": "the charge or a change of bonds went elsewhere in the stack", "+3": "a hole lay in the stack's own filled states, wholly or in part", "+2": "a hole lay in the stack's own filled states, wholly or in part"}}, "run_times": ["r²SCAN relaxation in our DFT code, 18 runs (224 to 225 atoms): 109 to 2,841 s each on 16 vCPUs (AMD EPYC, Intel Xeon).", "search of the defect's forms with the learned potential PET-MAD, 4 runs (224 to 226 atoms): 183 to 547 s each on 16 vCPUs (AMD EPYC, Intel Xeon).", "r²SCAN single point with a search for lower states in our DFT code, 4 runs (224 to 225 atoms): 203 to 711 s each on 16 vCPUs (AMD EPYC, Intel Xeon).", "r²SCAN rough single points on the proposed forms in our DFT code, 10 runs (224 to 226 atoms): 103 to 197 s each on 16 vCPUs (AMD EPYC, AMD EPYC 9755, Intel Xeon).", "relaxations with a learned potential, and not DFT, 10 runs (224 to 226 atoms): 7 to 18 s each on one shared H100.", "HSE06 relaxation in our DFT code, 3 runs (224 to 225 atoms): 633 to 945 s each on 16 vCPUs (AMD EPYC, Intel Xeon 6975P-C, Intel Xeon Platinum 8488C).", "HSE06 single point with a search for lower states in our DFT code (225 atoms): 48 s on one H200.", "HSE06 relaxation in our DFT code (224 atoms): 1,314 s on 32 vCPUs (Intel Xeon).", "HSE06 single point with a search for lower states in our DFT code, 3 runs (224 atoms): 947 to 2,074 s each on 32 vCPUs (AMD EPYC, Intel Xeon).", "r²SCAN relaxation in our DFT code, 38 runs (225 to 226 atoms): 13 to 47 s each on one H100.", "r²SCAN single point with a search for lower states in our DFT code, 2 runs (226 atoms): 15 s each on one H100.", "HSE06 relaxation in our DFT code, 5 runs (226 atoms): 24 to 76 s each on one H100.", "HSE06 single point with a search for lower states in our DFT code, 3 runs (226 atoms): 45 to 49 s each on one H100.", "HISS single point with a search for lower states in our DFT code, 3 runs (224 atoms): 1,051 to 1,500 s each on 32 vCPUs (AMD EPYC).", "HISS single point with a search for lower states in our DFT code (225 atoms): 75 s on one H200.", "TASK single point with a search for lower states in our DFT code, 4 runs (224 to 225 atoms): 191 to 300 s each on 16 vCPUs (AMD EPYC).", "HISS single point with a search for lower states in our DFT code, 3 runs (226 atoms): 58 to 65 s each on one H100.", "TASK single point with a search for lower states in our DFT code, 3 runs (226 atoms): 15 to 16 s each on one H100.", "r²SCAN displacements of hydrogen in our DFT code (226 atoms): 485 s on 16 vCPUs (Intel Xeon 6975P-C)."]}